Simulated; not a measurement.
{"formula": "KAgTe", "space_group": "P6_3/mmc", "property": "electric field gradients and quadrupole couplings", "method": {"name": "r²SCAN+rVV10", "program": "dft", "known_error": "In our tests on 74 crystals, 83 quadrupole couplings of various elements lay typically 10% from the measured ones, and within 25% four times in five, though small ones can be far off."}, "notes": ["The gradients are for atoms at rest. Vzz is the tensor's principal value of largest size. A coupling is the size of eQVzz/h, for the isotope's tabulated quadrupole moment Q (Stone, IAEA, INDC(NDS)-0833, 2021).", "Spin–orbit coupling is left out, which can move the gradients at and beside Te. In our tests it moved some heavy elements' by next to nothing, and Bi's in Bi₂Se₃ by over half.", "The remaining notes are on the crystal's structure and ground state.", "r²SCAN+rVV10 puts Cu's and Ag's filled d levels too high, so such a compound's gap is typically 0.6 to 1.1 eV too narrow, and can close.", "With spin–orbit coupling a gap in r²SCAN+rVV10 is usually too narrow, so it needn't be nearer the real one than the gap without."], "structure": {"cell": {"a": 4.777, "c": 9.314}, "sites": [["K", "2a", 0, 0, 0], ["Ag", "2c", "1/3", "2/3", 0.25], ["Te", "2d", "1/3", "2/3", 0.75]], "relaxed_in": "r²SCAN+rVV10", "starting_structure": "a calculated one, made by putting other elements into a structure from the Materials Project or the Crystallography Open Database and relaxing it with the learned potential PET-OMat"}, "values": {"sites": {"K": {"Vzz_1e21_V_per_m2": -0.18, "asymmetry": 0.0, "Vzz_axis": "along c", "isotope": "39K", "quadrupole_coupling_size_MHz": 0.263, "highest_NQR_line_MHz": 0.131}, "Ag": {"Vzz_1e21_V_per_m2": 16.3, "asymmetry": 0.0}, "Te": {"Vzz_1e21_V_per_m2": -22.6, "asymmetry": 0.0}}}, "ground_state": {"method": "r²SCAN+rVV10", "program": "dft", "energy_above_hull_meV_per_atom": 0, "magnetic_order": "none"}, "run_times": {"this_property": ["r²SCAN+rVV10 single point with electric field gradients (6 atoms, 256 k-points): 25 s on 4 vCPUs (Intel Xeon)."]}}